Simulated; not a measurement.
{"material": "amorphous Hf₀.₇Nb₀.₃O₁.₅₆N₀.₃₉ on GaN", "family": "amorphous insulators on GaN and silicon carbide", "design": {"channel": "GaN", "host": "Hf", "guest": "Nb", "share": 0.3, "nitrogen": 0.2}, "what": "one cell of amorphous Hf₀.₇Nb₀.₃O₁.₅₆N₀.₃₉", "formula": "Hf24Nb10N14O52", "method": "Quenched from the melt with the learned potential PET-MAD, which also gave the vibrations, and relaxed with its cell in r²SCAN (our DFT code). The gap with vibrations is from one snapshot, so its difference from the gap at rest is noisy. A gap is at Γ. It passes over one filled level for every 20 anions, and up to as many empty ones that are spread over fewer than ten atoms. The optical permittivity is from r²SCAN in VASP.", "check_against_measurements": {"summary": "Barriers for holes were compared with 18 photoemission values from three groups, mostly of simple oxides on GaN. A change of insulator within one group's values was 0.63 eV off, against 1.03 eV for predicting no change, but among the metal oxides alone it was hardly better than predicting no change. Barriers for electrons failed the same check (1.6 eV off, no better than no change), and oxynitrides, the interface's own dipole and the other properties are unchecked.", "properties": {"barrier for holes": {"bar": "missed, with an error in a change of 0.63 eV, where 0.5 was allowed and predicting no change gives 1.03", "least_change_taken_as_resolved": "0.65 eV"}}, "failed": {"barrier for electrons": "an error in a change of 1.63 eV, against a bar of 0.50 and 1.60 for predicting no change"}}, "known_limit": "Against 12 measured cases on GaN and SiC, ten of this method's conduction edges were within about 0.8 eV, as often high as low. MgO's was about 3 eV too low, and that of an oxide of Al and Ti 1.5 eV too high. So a change in the barrier for electrons between insulators was no better than predicting none.", "caveats": ["By our own rule, a cell is partly crystallised if its cations' strongest Bragg peak is over half a perfect crystal's. Glassy ones have 0.15 to 0.4 of it, and some lie between.", "The hybrid's gaps of these glasses can miss those of real films by about 2 eV either way. Silica's is 9.9 eV against a measured 8.9 (Afanas'ev and Stesmans, 2000), and MgO's barriers on GaN are 2.3 eV for holes and 0.1 for electrons, against a measured 1.2 and 2.8 (Supardan and colleagues, 2019)."], "quench_ps": 14.1, "partly_crystallised": false, "density_g_cm3": 7.898, "optical_permittivity_zz": 5.129, "gap_ev": {"r2scan": 3.12, "hse06": 4.007, "dielectric_dependent_pbe0": 4.319, "dielectric_dependent_pbe0_with_vibrations": 4.156}, "cations": {"Hf": {"anions_around": 6.208, "median_bond_angstrom": 2.125}, "Nb": {"anions_around": 6.0, "median_bond_angstrom": 2.027}}, "largest_force_left_ev_angstrom": 0.057, "structure_from_learned_potential": {"lattice_angstrom": [[10.945, 0.0, 0.0], [0.0, 10.945, 0.0], [0.0, 0.0, 10.945]], "sites_fractional": [["Hf", 0.8622, 0.5473, 0.1434], ["Hf", 0.0174, 0.8168, 0.3218], ["Hf", 0.06, 0.4618, 0.863], ["Nb", 0.0907, 0.5177, 0.3407], ["Nb", 0.4521, 0.7837, 0.9541], ["O", 0.4243, 0.3901, 0.8346], ["N", 0.2505, 0.7806, 0.6121], ["Hf", 0.6027, 0.2901, 0.5107], ["O", 0.5971, 0.0858, 0.4876], ["O", 0.7674, 0.2806, 0.5906], ["O", 0.7453, 0.1021, 0.2879], ["N", 0.9113, 0.4542, 0.7254], ["O", 0.4582, 0.6298, 0.8903], ["Hf", 0.3835, 0.1349, 0.068], ["O", 0.0885, 0.9156, 0.709], ["O", 0.3655, 0.3086, 0.1436], ["O", 0.832, 0.7303, 0.0845], ["O", 0.2951, 0.0771, 0.6374], ["Nb", 0.4377, 0.6153, 0.1931], ["N", 0.7564, 0.9629, 0.0808], ["O", 0.0211, 0.6807, 0.453], ["O", 0.3773, 0.0572, 0.2371], ["Hf", 0.93, 0.8765, 0.0161], ["N", 0.7168, 0.1549, 0.9197], ["Hf", 0.3122, 0.2516, 0.7061], ["O", 0.5191, 0.8674, 0.6476], ["Nb", 0.9465, 0.6019, 0.6009], ["Hf", 0.5817, 0.3678, 0.2025], ["O", 0.9359, 0.1691, 0.7048], ["O", 0.7201, 0.6304, 0.265], ["O", 0.3911, 0.5891, 0.6407], ["O", 0.9547, 0.5251, 0.9962], ["O", 0.0247, 0.9044, 0.1615], ["O", 0.6739, 0.6305, 0.7591], ["N", 0.4868, 0.4975, 0.319], ["Nb", 0.1706, 0.7646, 0.7732], ["Hf", 0.8463, 0.0293, 0.4367], ["O", 0.5543, 0.7351, 0.1057], ["O", 0.203, 0.1031, 0.0539], ["O", 0.5602, 0.9084, 0.2785], ["Hf", 0.3327, 0.3802, 0.3457], ["O", 0.4922, 0.9787, 0.0052], ["O", 0.3134, 0.8253, 0.8556], ["O", 0.6655, 0.3736, 0.7985], ["O", 0.8065, 0.9001, 0.8414], ["Hf", 0.9249, 0.9973, 0.7335], ["Hf", 0.3594, 0.8794, 0.2732], ["Hf", 0.1949, 0.937, 0.5386], ["O", 0.3851, 0.9394, 0.4739], ["O", 0.0716, 0.7822, 0.9381], ["Hf", 0.7681, 0.181, 0.1088], ["O", 0.2545, 0.5459, 0.4184], ["N", 0.0473, 0.649, 0.2101], ["Hf", 0.559, 0.0905, 0.2966], ["N", 0.044, 0.4558, 0.5062], ["O", 0.8741, 0.7463, 0.6564], ["O", 0.3808, 0.1792, 0.8849], ["N", 0.2822, 0.5445, 0.1609], ["O", 0.16, 0.3676, 0.2913], ["Nb", 0.0607, 0.1826, 0.0044], ["Hf", 0.5569, 0.2268, 0.8326], ["O", 0.5742, 0.0479, 0.7655], ["N", 0.2065, 0.5764, 0.9348], ["O", 0.1969, 0.8674, 0.3573], ["O", 0.928, 0.4491, 0.2871], ["O", 0.8334, 0.8656, 0.3334], ["Hf", 0.5369, 0.5186, 0.7472], ["Nb", 0.1746, 0.6755, 0.0748], ["Hf", 0.8789, 0.3553, 0.4456], ["O", 0.9893, 0.0415, 0.9204], ["O", 0.0163, 0.9528, 0.4683], ["N", 0.6979, 0.371, 0.3661], ["O", 0.1679, 0.3341, 0.9752], ["O", 0.8108, 0.5339, 0.5123], ["N", 0.4891, 0.2218, 0.6547], ["N", 0.0982, 0.6098, 0.7164], ["O", 0.424, 0.7235, 0.3513], ["O", 0.596, 0.827, 0.8638], ["O", 0.4773, 0.2544, 0.3633], ["Hf", 0.3267, 0.4376, 0.0008], ["Hf", 0.218, 0.5039, 0.5975], ["Hf", 0.4276, 0.746, 0.5374], ["Nb", 0.4807, 0.039, 0.6127], ["N", 0.5756, 0.1885, 0.134], ["O", 0.1824, 0.3761, 0.7337], ["O", 0.6155, 0.706, 0.5289], ["O", 0.5712, 0.4568, 0.5718], ["N", 0.3204, 0.7791, 0.1123], ["O", 0.9562, 0.1894, 0.1326], ["Hf", 0.6959, 0.7928, 0.6955], ["Hf", 0.6509, 0.5551, 0.4224], ["O", 0.793, 0.9697, 0.6035], ["Hf", 0.7045, 0.811, 0.2025], ["O", 0.5068, 0.4896, 0.0782], ["Nb", 0.6612, 0.9859, 0.9376], ["Nb", 0.837, 0.3103, 0.7624], ["O", 0.7512, 0.3759, 0.1172], ["O", 0.9301, 0.1862, 0.4265], ["O", 0.9541, 0.2956, 0.9008], ["O", 0.3035, 0.3419, 0.5348]]}, "structure_after_r2scan": {"lattice_angstrom": [[10.956, -0.179, -0.091], [-0.179, 11.032, -0.07], [-0.091, -0.07, 10.86]], "sites_fractional": [["Hf", 0.8632, 0.55, 0.1433], ["Hf", 0.0154, 0.8163, 0.3202], ["Hf", 0.0599, 0.4583, 0.8626], ["Nb", 0.094, 0.5174, 0.3382], ["Nb", 0.4535, 0.7847, 0.955], ["O", 0.4237, 0.3891, 0.8345], ["N", 0.2517, 0.7808, 0.6129], ["Hf", 0.5985, 0.2921, 0.5119], ["O", 0.5952, 0.089, 0.4894], ["O", 0.7663, 0.2802, 0.5873], ["O", 0.7452, 0.1008, 0.2874], ["N", 0.9116, 0.4511, 0.7224], ["O", 0.4587, 0.6324, 0.8891], ["Hf", 0.3832, 0.1335, 0.068], ["O", 0.0917, 0.9156, 0.708], ["O", 0.3684, 0.308, 0.1441], ["O", 0.8312, 0.7305, 0.0835], ["O", 0.2935, 0.076, 0.6371], ["Nb", 0.4354, 0.6123, 0.1962], ["N", 0.7587, 0.9609, 0.0812], ["O", 0.0195, 0.6846, 0.4567], ["O", 0.3795, 0.0509, 0.2334], ["Hf", 0.9313, 0.8747, 0.0137], ["N", 0.719, 0.1574, 0.924], ["Hf", 0.3108, 0.2511, 0.7052], ["O", 0.5233, 0.8698, 0.6435], ["Nb", 0.9484, 0.6069, 0.6026], ["Hf", 0.5773, 0.3681, 0.2002], ["O", 0.9306, 0.1647, 0.7016], ["O", 0.7202, 0.6315, 0.265], ["O", 0.3931, 0.5904, 0.6423], ["O", 0.9616, 0.5252, 0.9995], ["O", 0.0218, 0.9081, 0.1632], ["O", 0.6744, 0.6334, 0.7617], ["N", 0.4857, 0.4972, 0.3209], ["Nb", 0.172, 0.7675, 0.7691], ["Hf", 0.8502, 0.031, 0.435], ["O", 0.5496, 0.7354, 0.1077], ["O", 0.2006, 0.1059, 0.0563], ["O", 0.562, 0.9093, 0.2793], ["Hf", 0.3312, 0.3785, 0.3449], ["O", 0.4935, 0.9789, 0.003], ["O", 0.3117, 0.8257, 0.8608], ["O", 0.6657, 0.3726, 0.7978], ["O", 0.8068, 0.9035, 0.8388], ["Hf", 0.9279, 0.9952, 0.73], ["Hf", 0.3581, 0.8758, 0.2736], ["Hf", 0.1957, 0.9358, 0.5381], ["O", 0.3841, 0.9386, 0.4746], ["O", 0.0708, 0.7781, 0.9416], ["Hf", 0.7685, 0.1878, 0.1133], ["O", 0.2566, 0.5451, 0.4204], ["N", 0.0475, 0.6493, 0.2119], ["Hf", 0.5596, 0.0902, 0.2973], ["N", 0.0457, 0.4597, 0.5046], ["O", 0.877, 0.7461, 0.6629], ["O", 0.38, 0.1776, 0.8852], ["N", 0.2795, 0.5414, 0.1639], ["O", 0.1562, 0.3675, 0.2891], ["Nb", 0.0611, 0.1829, 0.0059], ["Hf", 0.558, 0.2263, 0.8378], ["O", 0.5762, 0.0515, 0.7656], ["N", 0.2111, 0.5731, 0.9332], ["O", 0.1953, 0.8645, 0.3562], ["O", 0.9271, 0.449, 0.2856], ["O", 0.8337, 0.8672, 0.3329], ["Hf", 0.5375, 0.5185, 0.7479], ["Nb", 0.1718, 0.6712, 0.0701], ["Hf", 0.8791, 0.357, 0.4452], ["O", 0.992, 0.0402, 0.918], ["O", 0.0191, 0.9588, 0.4673], ["N", 0.694, 0.3707, 0.3651], ["O", 0.1677, 0.3336, 0.9772], ["O", 0.8125, 0.5326, 0.5133], ["N", 0.4872, 0.2217, 0.6569], ["N", 0.0992, 0.6073, 0.7182], ["O", 0.4227, 0.7234, 0.3517], ["O", 0.5956, 0.8287, 0.8623], ["O", 0.4728, 0.2532, 0.3633], ["Hf", 0.3266, 0.4374, 0.9992], ["Hf", 0.2154, 0.5002, 0.5989], ["Hf", 0.4283, 0.7441, 0.5388], ["Nb", 0.4809, 0.0406, 0.6125], ["N", 0.5748, 0.1886, 0.1334], ["O", 0.1827, 0.3744, 0.7354], ["O", 0.6149, 0.704, 0.5297], ["O", 0.5713, 0.4578, 0.5725], ["N", 0.318, 0.7755, 0.1122], ["O", 0.9562, 0.1931, 0.1326], ["Hf", 0.6964, 0.7938, 0.6955], ["Hf", 0.6536, 0.5549, 0.4233], ["O", 0.7936, 0.9633, 0.5978], ["Hf", 0.7039, 0.8125, 0.2016], ["O", 0.5043, 0.4922, 0.0774], ["Nb", 0.6641, 0.9875, 0.9381], ["Nb", 0.8356, 0.3086, 0.76], ["O", 0.7478, 0.3797, 0.1156], ["O", 0.9312, 0.1914, 0.4254], ["O", 0.9558, 0.2925, 0.8969], ["O", 0.3019, 0.3416, 0.535]]}, "run_times": ["r²SCAN and HSE06 on the channel's crystal in our DFT code (4 atoms): 11 s on 16 vCPUs (Intel Xeon).", "melt, quench and vibrations of the glass with PET-MAD, 6 runs (100 atoms): 852 to 2,712 s each on 4 vCPUs (AMD EPYC, Intel Xeon).", "r²SCAN relaxation of the glass in our DFT code, 6 runs (100 atoms): 165 to 1,984 s each on 16 vCPUs (AMD EPYC, Intel Xeon).", "levels of the glass in our DFT code, once with HSE06 and twice with dielectric-dependent PBE0, 6 runs (100 atoms): 348 to 822 s each on 16 vCPUs (AMD EPYC, Intel Xeon).", "melt and quench of the insulator on the channel with PET-MAD, 10 runs (283 atoms): 808 to 1,957 s each on 16 vCPUs (AMD EPYC, Intel Xeon).", "r²SCAN relaxation of the stack in our DFT code, 10 runs (373 atoms): 467 to 1,221 s each on 16 vCPUs (Intel Xeon)."]}